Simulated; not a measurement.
{"formula": "LiCaCu2Cl6", "space_group": "P-1", "property": "magnetic ground state among collinear orders", "method": {"name": "r²SCAN+U (U = 3 eV on Cu)", "program": "dft", "known_error": "It can choose the wrong order, or give one to a crystal that really has none, and on three antiferromagnets of divalent Cu in our tests, r²SCAN with a U made the strongest coupling 1.3 to 1.9 times the measured one. Its competing phases and elements may have used any of our builds. Put on one zero, their energies agreed within 0.13 meV per atom in nine of ten, but about one magnetic run in fifty ended in another state."}, "notes": ["The moments are spins alone, and a site's is that within a sphere whose radius is about 0.4 of its atom's shortest bond.", "A label such as Cu2 counts that element's sites, in the structure's order.", "In our tests on five chlorides and bromides, the gap in r²SCAN with a U was up to 1.5 eV too narrow."], "caution": "Some of these results are doubtful; see the notes after them.", "values": {"magnetic_order": "ferromagnetic", "kind_of_order_is_decided_in_this_method": false, "net_moment_μB_per_formula_unit": 1.0, "magnetisation_T": 0.051, "site_moments_μB": {"Cu2": 0.38, "Cu1": 0.31, "Cl2": 0.05, "Cl5": 0.09, "Cl1": 0.07}, "list_of_orders": [{"order": "parallel spins", "energy_meV_per_magnetic_atom": 0}, {"order": "spins opposed in none of the Cu–Cu pairs at 3.86 Å, none at 4.18 Å and half at 4.78 Å", "energy_meV_per_magnetic_atom": 0.2}, {"order": "spins opposed in none of the Cu–Cu pairs at 3.86 Å, all at 4.18 Å and all at 4.78 Å", "energy_meV_per_magnetic_atom": 0.4}, {"order": "spins opposed in none of the Cu–Cu pairs at 3.86 Å, none at 4.18 Å and all at 4.78 Å", "energy_meV_per_magnetic_atom": 0.6}, {"order": "spins opposed in all of the Cu–Cu pairs at 3.86 Å, all at 4.18 Å and none at 4.78 Å", "energy_meV_per_magnetic_atom": 82}]}, "structure": {"cell": {"a": 6.649, "b": 8.251, "c": 8.497, "alpha": 86, "beta": 80.77, "gamma": 83.89}, "sites": [["Li", "2i", 0.238, 0.2205, 0.2743], ["Ca", "2i", 0.2557, 0.6023, 0.9027], ["Cu", "2i", 0.2118, 0.0989, 0.7588], ["Cu", "2i", 0.3076, 0.7487, 0.4068], ["Cl", "2i", 0.104, 0.9416, 0.2893], ["Cl", "2i", 0.1077, 0.646, 0.6223], ["Cl", "2i", 0.1355, 0.2895, 0.9729], ["Cl", "2i", 0.3627, 0.5388, 0.2059], ["Cl", "2i", 0.3761, 0.2328, 0.5457], ["Cl", "2i", 0.4162, 0.8881, 0.855]], "relaxed_in": "r²SCAN+U (U = 3 eV on Cu)", "starting_structure": "a calculated one from the Alexandria database"}, "ground_state": {"method": "r²SCAN+U", "program": "dft", "energy_above_hull_meV_per_atom": 47}, "notes_on_the_results": {"notes": ["By their coarse meshes of k-points, the list's energies can be several meV off.", "The crystal's relaxation began in space group C2/c with 20 atoms in the primitive cell, and didn't keep that symmetry.", "The magnetic order is undecided, since the lowest states are too close to rank with confidence. One of them has opposed spins and no net moment, and the values are for another.", "This is the lowest state found from 12 collinear starts. The list's distances and energies, per Cu, are from rougher runs with fewer k-points, on the structure to which parallel spins first relaxed. With the two compared states relaxed and with the full k-points, the best other state (spins opposed in none of the pairs at 3.86 Å, all at 4.18 Å and all at 4.78 Å) lies 0.1 meV per Cu higher. The list leaves out further states, from +0.8 up.", "Parallel spins gain 11.7 meV per Cu by a distortion that changes the crystal's symmetry, to which an opposed order led, and the comparison allows for that.", "The electrons with a U may settle in several states, and this is the lowest that a search found in this cell."]}}